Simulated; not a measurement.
{"formula": "Na2MoO4", "space_group": "Fd-3m", "property": "relaxed structure and formation energy", "method": {"name": "r²SCAN", "program": "dft", "known_error": "On oxides and halides in our tests, it missed measured formation enthalpies by 0.07 eV per atom and volumes by 1% on average. Its competing phases and elements may have used any of our builds. Put on one zero, their energies agreed within 0.13 meV per atom in nine of ten, but about one magnetic run in fifty ended in another state."}, "notes": ["A learned potential took the relaxation's first steps, and DFT finished it. No distortion of lower symmetry was looked for, except any that an order of spins or orbitals brings, so the crystal may be unstable against one.", "The hull is built from a list of measured and predicted phases of these elements, in the same method. Most of those were relaxed by a learned potential and then loosely by DFT, which in a few left the potential's cell as it was.", "In our tests the cohesive energies of 22 transition metals missed by 0.4 eV per atom on average, and a compound carries its elements' errors in proportion.", "The formation energy is relative to bcc Na, bcc Mo and O₂ molecules.", "In a wide-gap oxide of Ti, V, Nb, Ta, Mo or W, the gap in r²SCAN is typically 0 to 15% below the measured edge of absorption, by our tests."], "caution": "Some of these results are doubtful; see the notes after them.", "structure": {"origin_choice": 2, "cell": {"a": 9.067}, "sites": [["Na", "16c", 0, 0, 0], ["Mo", "8b", 0.375, 0.375, 0.375], ["O", "32e", 0.2621, 0.2621, 0.2621]], "relaxed_in": "r²SCAN", "before_relaxation": {"source": "a measured one from the Crystallography Open Database", "space_group": "Fd-3m", "origin_choice": 2, "cell": {"a": 9.109}, "sites": [["Na", "16c", 0, 0, 0], ["Mo", "8b", 0.375, 0.375, 0.375], ["O", "32e", 0.2627, 0.2627, 0.2627]]}}, "values": {"formation_energy_eV_per_atom": -2.239, "energy_above_hull_meV_per_atom": 0, "cohesive_energy_eV_per_atom": 4.97, "band_gap_eV": 4.86, "gap_is_direct": false, "least_direct_gap_eV": 4.87, "density_g_per_cm3": 3.67, "volume_Å3_per_atom": 13.31, "magnetic_order": "none", "dimensions_of_bonding": 3, "is_polar": false, "nearest_neighbours_Å": {"Mo–O": 1.77, "Na–O": 2.38}, "neighbours": {"Na": "6 O at 2.38 Å [NaO₆ octahedron, angles 85 to 95°]", "Mo": "4 O at 1.77 Å [MoO₄ tetrahedron]", "O": "1 Mo at 1.77 Å and 3 Na at 2.38 Å"}, "shortest_distances_of_other_pairs_Å": {"Na–Na": 3.21, "Na–Mo": 3.76, "Mo–Mo": 3.93}, "lowest_mixture_of_other_formulas": [{"formula": "Na2Mo2O7", "space_group": "Cmce", "share_of_atoms": 0.524, "formation_energy_eV_per_atom": -2.205, "structure_is_from": "the Materials Project"}, {"formula": "Na4MoO5", "space_group": "P-1", "share_of_atoms": 0.476, "formation_energy_eV_per_atom": -2.061}], "energy_above_that_mixture_meV_per_atom": -103}, "measured": ["Measured at 298 K: a = 9.109 Å (Fortes, Acta Crystallographica E, 2015; COD 2240655). The relaxed volume is 1.4% smaller. In the measured cell, the relaxed fractional coordinates put every atom within 0.01 Å of its measured place.", "The measured enthalpy of formation is −2.17 eV per atom, at 298 K, by solution calorimetry, taken here to be of the form with space group Fd-3m (assessed by Benalia et al., Journal of Physical and Chemical Reference Data, 2023).", "The measured heat capacity is 20.24 J/(K·mol of atoms), at 298 K (quoted by the CRC Handbook of Chemistry and Physics, 2000).", "The measured standard entropy is 22.77 J/(K·mol of atoms), with the heat capacity extrapolated below 51 K, at 298 K, by low-temperature calorimetry (assessed by Benalia et al., Journal of Physical and Chemical Reference Data, 2023).", "The measured highest Raman-active phonon that isn't an LO mode is 888 cm⁻¹, at room temperature, by Raman spectroscopy (Ubaldini et al., Molecules, 2023).", "The measured refractive index is 1.714, for white light, by immersing grains in oils, on a powder (Swanson et al., NBS Monograph 25, Section 1, 1962).", "The measured isotropic chemical shift of its Mo atoms is −33.5 ppm, relative to aqueous Na₂MoO₄ (quoted by Sen et al., The Journal of Physical Chemistry C, 2025).", "A measured enthalpy of formation is usually for about 298 K, and from the elements in their standard states. It includes zero-point motion and the heat that the compound and its elements take up from 0 K, which a calculated formation energy leaves out.", "Measured: density 3.6 g/cm³ (cubic, H1_1 type).", "Measured: formation enthalpy -364 kcal/mol (298 K).", "Measured: formation enthalpy -1470 kJ/mol (solution calorimetry).", "Measured: formation enthalpy -2.2717 eV/atom (cubic, 298 K).", "Measured: optical gap 4.57 eV (absorption edge from [F(R)hv]^2 plot, UV-Vis diffuse reflectance).", "Measured: volume 13.50 Å³/atom (298 K, diffraction)."], "notes_on_the_results": {"notes": ["Through its 6 O, Na shares edges with 6 Na, and corners with 6 Mo. Through its 4 O, Mo shares corners with 12 Na.", "Another structure of this formula, one from the Materials Project in space group Fddd, lies 37 meV per atom above the crystal.", "Not all of this formula's structures in our list were calculated, and another may lie nearer to the crystal in energy than the one that is 37 meV per atom higher.", "The relaxed crystal is itself among the listed phases, one from the Materials Project, and the Materials Project or the COD lists a sample in its space group.", "No moments survive from a start with parallel spins.", "The band gap is indirect, from Γ to a point near k = (0.48, 0, 0). The least direct gap lies at Γ. Here k is in the reciprocal axes of the conventional cell."]}, "run_times": {"relaxation_and_ground_state": ["r²SCAN single point, 2 runs (14 atoms): 4 s (6×6×6 k-mesh) and 5 s (4×4×4 k-mesh, spin-polarised) on 4 vCPUs (AMD EPYC).", "r²SCAN relaxation (14 atoms, 4×4×4 k-mesh, 5 steps): 5 s on 4 vCPUs (AMD EPYC).", "r²SCAN single point with band energies, 2 runs (14 atoms, 4×4×4 k-mesh): 4 s (bands at 33 k-points) and 4 s (bands at 12 k-points) on 4 vCPUs (AMD EPYC).", "Together these used 88 vCPU-seconds."]}}